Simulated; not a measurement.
{"property": "core-level binding energies and their shifts (XPS)", "surface": "GaN(10-10), with one NH₂ on each top Ga and one H on each top N", "species": "O (oxygen atom), after a reaction on the surface. It has become H2NO (with NH2 from the slab, bonded to the surface's Ga). Within the slab 1 Ga–N bond opened.", "structure_from": "r²SCAN+rVV10 in our DFT code relaxed it, after a search with a learned potential. That search was for the whole adsorbate and met this product on the way, so other products may lie lower, and the barrier to it wasn't calculated. In that functional it lies at -3.29 eV from the clean slab and the free adsorbate.", "series": ["Core levels of the products of the adsorption of single atoms on GaN(10-10), with one NH₂ on each top Ga and one H on each top N, changing the element", "Core levels of the products of the adsorption of OHx on GaN(10-10), with one NH₂ on each top Ga and one H on each top N, changing the number of H", "Core levels of the products of the adsorption of O on GaN(10-10), changing how the surface is ended"], "slab": "The slab was cut from the bulk crystal, with 4 bilayers and the same ending on its back. That and the lowest 2 bilayers are held. The best arrangements from annealing with the learned potential PET-MAD-S were at most 0.01 eV lower in DFT. Here its cell has 48 Ga, 60 N, 36 H and O in all, on 0.99 nm², which makes 1.01 of the added species per nm².", "definition": "A binding energy is the energy that takes one electron out of that atom's core shell, with the other electrons relaxed and the nuclei held, as in the main line of an X-ray photoelectron spectrum (XPS). It counts from the clean face's vacuum level, with the substrate's own lines held where they are on the clean face, as spectra are aligned in practice. A measured spectrum counts from the sample's Fermi level, and so lies several eV lower, so it's the distances between the lines here, the substrate's included, that compare with one. A shift is this line less the other, so that a positive one is a higher binding energy. Its initial-state part is the change in the depth of the shell's Kohn–Sham level without a hole, and its final-state part is the rest, which is negative where the hole is better screened. Satellites, multiplets and vibrations are left out.", "method": "Plane-wave PAW DFT in VASP 6.6.1, in r²SCAN, HSE06 and PBEsol, all on that one structure, with a cutoff of 450 eV, real-space projectors, Gaussian smearing of 0.05 eV, the Γ point, and the Coulomb kernel cut off across the vacuum. The PAW files are Ga_d, N_GW, H and O. Each energy is the difference of two self-consistent total energies, with and without the hole (ΔSCF). The hole is spherical and has no spin, and the rest of the core is frozen. The runs have no spin. The electron leaves the slab. Our own classical correction turns the thin slab, with a hole in every cell, into a thick solid with one hole. It treats the hole as a charge in a layered dielectric (after Komsa and Pasquarello, Phys. Rev. Lett. 110, 095505, 2013), whose permittivity is the slab's own answer to a field in r²SCAN. With a hole the bands' fillings are held, with few or no empty bands, so VASP's warnings of too few bands and of their order are expected. The energy is minimised until a step gains under 3 meV, or for at most 16 steps (twice, if those still gain over 30), in PBEsol from the ground state's orbitals, and then in each other functional from the last one's. That aims at the state which grows out of the ground state, though where the hole pulls an empty level down, electrons can drift into it. Charges are Bader's, from critic2, and count the hole's own. They're only a rough guide to a shift, since a hole makes its atom's basin swell, and the border between two atoms of one element moves easily. So a species' gain of Bader electrons overstates what the hole draws from the slab, most of all where its atom is bonded to the surface. A bond here is a distance within about 0.4 Å of the sum of two covalent radii.", "scale": "The calculation gives only differences, so each functional is made to match one measured line of each element, which no shift depends on: O 1s at 539.9 eV in H2O gas (as given by Ozaki et al., 2016); Ga 2p3/2 at 1116.4 eV from the Fermi level in gallium (as given by the X-Ray Data Booklet), with HSE06 made to match r²SCAN on GaMe3 gas instead; N 1s at 405.52 eV in NH3 gas (as given by Jana and Herbert, 2023). ", "known_errors": "Our lab check was on OH, water and small molecules on oxides, half of them on TiO₂. r²SCAN missed 14 measured shifts between two lines of one element in one sample by 0.30 eV on average, or 11% of their mean size (HSE06 by 0.31 eV and PBEsol by 0.29 eV), and by 1.1 at most, and had the right sign in 14 of the 14 of 0.2 eV or more. It missed 4 distances between lines of unlike elements by 0.34 eV on average, or 0.16% (HSE06 by 0.26 eV and PBEsol by 0.53 eV), and by 0.5 at most. That met our own marks. It had no case like this one, with such a species on this sort of substrate, so these values' errors may be larger. The scale of Ga is set in a metallic crystal, and carries over to other materials less well. On such scales r²SCAN's binding energies of gases were off from measurements by -0.1 to +0.1 eV for Sn, -1.2 to -0.3 eV for Ti, -1.1 to -0.3 eV for Cr, +0.3 to +0.4 eV for Fe and +0.2 to +0.9 eV for Co (at most 0.3%), and no other element was tested. A distance between such a line and another element's has that error too, and shifts between like compounds should be surer. On the molecules by which we chose the PAW files, r²SCAN's shifts differed on average from those of all-electron PySCF, whose whole core relaxes, by 0.03 eV for O (2%; 8 molecules; 0.05 eV in the final-state part alone), 0.04 eV for Ga (2%; 4 molecules; 0.29 eV in the final-state part alone) and 0.04 eV for N (1%; 8 molecules; 0.02 eV in the final-state part alone). In tests on a few insulators and semiconductors, a line moved by 0.03 eV on average and 0.16 at most with the holes twice as far apart, at the same coverage (21 holes, in PBEsol); by 0.03 eV on average and 0.10 at most with a thicker slab (9 holes, in PBEsol); by 0.01 eV on average and 0.08 at most with a finer k-mesh (15 holes, in PBEsol); by 0.03 eV on average and 0.13 at most with a cutoff of 600 eV and exact projectors (9 holes, in r²SCAN). Between our thin slabs of one compound, the distance of the substrate's own lines from each other varies by up to about 0.4 eV (0.7 in SrTiO₃). No shift of a surface species from a free molecule was checked against measurements, and such a one also has the error of the face's vacuum level. The lines are for this coverage, and include the field of the species in the other cells. In three PBEsol tests outside metals, a quarter of the coverage moved a line by 0.14 to 0.37 eV, or 14 to 27% of the species' change to the vacuum level. A line also depends on its structure: bonds 0.02 Å shorter moved one molecule's Hf 4f by 0.22 eV.", "substrate": {"about": "Its own lines are of a hole on one atom near the clean slab's middle, which is only 6 Å under its outermost atoms, moved by their initial-state shifts to the mean of that element's atoms there.", "binding_energy_eV": {"Ga 2p3/2": {"r²SCAN": 1121.02, "HSE06": 1121.1, "PBEsol": 1120.82}, "N 1s": {"r²SCAN": 401.07, "HSE06": 401.18, "PBEsol": 401.23}}, "electronic_permittivity_in_the_slab's_middle_in_r²SCAN": 5.3, "change_of_the_vacuum_level_from_the_clean_face's_in_r²SCAN_eV": 0.0}, "lines": [{"line": "O 1s", "atom": "O1", "which_is": "O, bonded to N and Ga of the surface", "atoms_like_it_with_itself": 1, "bond_lengths_ang": {"surface N": [1.45], "surface Ga": [1.85]}, "hydrogen_bonds": ["accepted from N, 2.18 Å from the H"], "height_over_the_clean_face's_outermost_heavy_atom_ang": 0.0, "binding_energy_eV": {"r²SCAN": 535.73, "HSE06": 535.74, "PBEsol": 535.83}, "shifts": [{"from": "free H2O's O bonded to 2 H", "eV": {"r²SCAN": -4.17, "HSE06": -4.16, "PBEsol": -4.07}, "initial-state_part_in_r²SCAN_eV": -0.51, "final-state_part_in_r²SCAN_eV": -3.66}], "in_r²SCAN": {"bader_charge_without_and_with_the_hole_e": [-0.84, -0.47], "species'_gain_of_bader_electrons_with_the_hole": 0.63, "correction_for_the_hole's_images_already_included_eV": 3.66}}, {"line": "Ga 2p3/2", "atom": "Ga2", "which_is": "surface Ga bonded to 3 N, and to O of the species", "atoms_like_it_with_itself": 1, "bond_lengths_ang": {"N": [1.93, 1.94, 1.94], "species O": [1.85]}, "height_over_the_clean_face's_outermost_heavy_atom_ang": -1.8, "binding_energy_eV": {"r²SCAN": 1121.21, "HSE06": 1121.3, "PBEsol": 1121.01}, "shifts": [{"from": "the substrate's own line", "eV": {"r²SCAN": 0.19, "HSE06": 0.2, "PBEsol": 0.19}, "initial-state_part_in_r²SCAN_eV": -0.12, "final-state_part_in_r²SCAN_eV": 0.31}], "in_r²SCAN": {"bader_charge_without_and_with_the_hole_e": [1.69, 2.02], "correction_for_the_hole's_images_already_included_eV": 3.44}}, {"line": "N 1s", "atom": "N3", "which_is": "surface N bonded to 2 H, and to O of the species", "atoms_like_it_with_itself": 1, "bond_lengths_ang": {"H": [1.02, 1.03], "species O": [1.45]}, "hydrogen_bonds": ["accepted from N, 1.89 Å from the H", "donated to N, 2.08 Å from the H"], "height_over_the_clean_face's_outermost_heavy_atom_ang": 0.5, "binding_energy_eV": {"r²SCAN": 404.24, "HSE06": 404.32, "PBEsol": 404.21}, "shifts": [{"from": "the substrate's own line", "eV": {"r²SCAN": 3.17, "HSE06": 3.13, "PBEsol": 2.98}, "initial-state_part_in_r²SCAN_eV": 1.35, "final-state_part_in_r²SCAN_eV": 1.82}], "in_r²SCAN": {"bader_charge_without_and_with_the_hole_e": [-0.69, -0.8], "correction_for_the_hole's_images_already_included_eV": 3.75}}], "agreement_of_the_functionals": {"shifts_whose_sign_they_agree_on": 3, "shifts_whose_sign_they_disagree_on": 0, "their_mean_span": "0.10 eV, or 4% of the shifts' mean size"}, "clean_face's_top_atoms'_binding_energies_in_r²SCAN_eV": ["N bonded to 2 H and Ga, 0.0 Å deep: 401.96", "Ga bonded to 4 N, 1.7 Å deep: 1121.12", "N bonded to H and 3 Ga, 1.8 Å deep: 401.97", "N bonded to 4 Ga, 2.7 Å deep: 401.12", "Ga bonded to 4 N, 2.7 Å deep: 1121.24"], "structure": {"about": "In Å, with z along the outward normal. The atoms with lines are numbered, and the rest of the species and the slab's nearest atoms follow.", "cell_ang": [[10.845, 0.0, 0.0], [-4.937, 9.095, 0.0], [0.0, 0.0, 25.0]], "atoms": ["O1 0.00 0.00 0.00", "Ga2 -0.10 0.26 -1.83", "N3 0.34 -1.34 0.44", "H 0.70 -1.19 1.38", "H -0.57 -1.80 0.55", "H 1.25 -2.25 -0.95", "N -1.19 -1.06 -2.74", "N 1.61 0.46 -2.74", "N -1.01 1.97 -1.90", "H 2.06 0.69 0.26", "H -1.17 2.30 -0.94", "N 1.47 -2.59 -1.91", "H -2.58 -1.12 0.66", "N -2.58 -1.88 -0.01", "N 2.95 1.10 -0.02", "Ga -0.25 -2.75 -2.77", "Ga -1.49 -0.49 -4.57", "Ga 1.31 1.03 -4.57", "Ga 2.54 -1.24 -2.77", "Ga 2.71 1.75 -1.77", "Ga -2.88 -1.28 -1.77", "Ga -2.73 1.81 -2.77", "Ga 0.06 3.33 -2.77", "H -1.51 -3.74 -0.94"]}, "run_times": ["the ground state of a slab in VASP, in PBEsol and then r²SCAN and then HSE06, with its answer to a field (145 atoms): 2,133 s on 16 vCPUs (Intel Xeon).", "a core hole of a slab in VASP, in PBEsol and then r²SCAN and then HSE06, 3 runs (145 atoms): 1,493 to 1,906 s each on 16 vCPUs (AMD EPYC)."]}